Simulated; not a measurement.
{"formula": "C4H10NO5P", "space_group": "P-1", "property": "refractive index and optical absorption", "method": {"name": "r²SCAN+rVV10 by independent particles, moved to HSE06's gap, without excitons, local fields, phonons or spin–orbit coupling", "program": "dft", "known_error": "In our tests on three crystals of molecules or rare-gas atoms the refractive index was 6 to 9% too high, partly because their relaxed cells are denser than the measured ones."}, "notes": ["The onsets rest on HSE06's gap, which is too narrow in such crystals, and leave out excitons, which lower a real edge and so take back much of that error, or reverse it. In our two tests, that gap lay 0.3 and 0.4 eV above the measured edge of absorption.", "The remaining notes are on the crystal's structure and ground state.", "In a crystal of molecules, the gap in r²SCAN+rVV10 was typically 35 to 45% narrower than by G₀W₀ in our tests."], "values": {"refractive_index_at_long_wavelengths": 1.56, "electronic_permittivity": 2.42, "refractive_index_at_589_nm": 1.57, "refractive_index_at_589_nm_by_polarisation": {"at 29° from b": 1.52, "at 31° from c": 1.57, "at 42° from a": 1.62}, "birefringence_at_long_wavelengths": 0.093, "birefringence_at_589_nm": 0.098, "abbe_number": 72, "onset_of_direct_absorption_at_1_per_μm_eV": 7.81, "onset_above_band_gap_eV": 0.02, "onset_of_direct_absorption_at_10_per_μm_eV": 7.83, "direct_absorption_at_589_nm_per_μm": 0, "efficiency_of_an_ideal_solar_cell_0.5_μm_thick_by_direct_absorption_percent": 0.0}, "structure": {"cell": {"a": 6.305, "b": 6.514, "c": 8.952, "alpha": 93.45, "beta": 95.77, "gamma": 96.46}, "sites": [["C", "2i", 0.0238, 0.2795, 0.3285], ["C", "2i", 0.0513, 0.7387, 0.1663], ["C", "2i", 0.2639, 0.9119, 0.5773], ["C", "2i", 0.4116, 0.2206, 0.069], ["H", "2i", 0.0595, 0.3371, 0.7626], ["H", "2i", 0.0308, 0.6632, 0.0533], ["H", "2i", 0.0267, 0.9008, 0.161], ["H", "2i", 0.2592, 0.0427, 0.6579], ["H", "2i", 0.2811, 0.3994, 0.4807], ["H", "2i", 0.2981, 0.9661, 0.469], ["H", "2i", 0.3347, 0.1066, 0.1369], ["H", "2i", 0.3644, 0.1761, 0.9501], ["H", "2i", 0.3832, 0.8142, 0.6184], ["H", "2i", 0.4144, 0.765, 0.9063], ["P", "2i", 0.3701, 0.5318, 0.2588], ["O", "2i", 0.057, 0.7899, 0.5486], ["O", "2i", 0.0649, 0.7543, 0.7989], ["O", "2i", 0.2717, 0.7386, 0.2324], ["O", "2i", 0.3366, 0.4194, 0.0975], ["O", "2i", 0.408, 0.426, 0.6678], ["N", "2i", 0.2234, 0.3884, 0.3681]], "relaxed_in": "r²SCAN+rVV10", "starting_structure": "a measured one from the Crystallography Open Database"}, "ground_state": {"method": "r²SCAN+rVV10", "program": "dft", "energy_above_hull_meV_per_atom": 218, "magnetic_order": "none"}, "notes_on_the_results": {"notes": ["Every transition is moved up by 1.24 eV, which makes the least direct gap 7.81 eV, as in HSE06. That is also its band gap, to within 0.02 eV.", "The transition across r²SCAN+rVV10's least direct gap, at Γ, is weak: its Kane energy 2|p|²/m is 0.97 eV, as a mean over polarisations. The first transition at that point whose mean Kane energy is 1 eV or more lies 0.24 eV higher. But absorption is strong just above that gap, so the transition across the least direct gap doesn't describe the edge.", "Some polarisation reaches 1 per μm at 7.81 eV, and at 8.25 eV all of them do, a spread of 0.45 eV. The first polarisation lies at 40° from a and the last at 27° from b, 87° apart.", "Up to 15 eV, the mean ε₂, smoothed by 0.1 eV, has peaks of 2.1 at 8.1 eV and 2.9 at 13.4 eV.", "The remaining notes are on the crystal's structure and ground state.", "Its volume ends 10% smaller and its cell's b ends 7% shorter than in the measured structure from which it began. The calculation leaves out thermal and zero-point expansion."]}, "run_times": {"this_property": ["HSE06 single point with band energies (42 atoms, 18 k-points, bands at 8 k-points): 14 s on 16 vCPUs (AMD EPYC).", "r²SCAN+rVV10 single point with independent-particle optics (42 atoms, 60 k-points, 30-point k-mesh for the optics, 171 bands, k·p interpolation between the k-points): 18 s on 16 vCPUs (AMD EPYC).", "r²SCAN+rVV10 single point with independent-particle optics (42 atoms, 60 k-points, 1 k-point for the optics, 74 empty bands): 29 s on 16 vCPUs (Intel Xeon).", "Together these used 16 vCPU-minutes."]}}